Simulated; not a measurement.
{"formula": "Sr3OSe2", "space_group": "C2/c", "property": "effective masses", "method": {"name": "r²SCAN+rVV10 without spin–orbit coupling or phonons, as the bare bands' conductivity masses, averaged over each edge's carriers at 300 K", "program": "The DFT code and BoltzTraP2 26.3.1", "known_error": "In our tests against HSE06 with spin–orbit coupling, r²SCAN's mean masses were 8% off for the electrons of 12 semiconductors and 13% off for the holes of nine, which were mostly too light."}, "notes": ["A carrier's mass is the harmonic mean over directions.", "The distance to the next band is the least at one k-point, among the states within 0.1 eV of the edge.", "The remaining notes are on the crystal's structure and ground state.", "The gap in r²SCAN+rVV10 is typically 20 to 30% too narrow, by our tests."], "structure": {"cell": {"a": 6.661, "b": 13.423, "c": 14.751, "beta": 94.46}, "sites": [["Sr", "4e", 0, 0.0118, 0.25], ["Sr", "4e", 0, 0.4008, 0.25], ["Sr", "8f", 0.1862, 0.3255, 0.8684], ["Sr", "8f", 0.2348, 0.0963, 0.5325], ["O", "8f", 0.2225, 0.4959, 0.8391], ["Se", "8f", 0.22, 0.2074, 0.3451], ["Se", "8f", 0.2398, 0.1032, 0.9263]], "relaxed_in": "r²SCAN+rVV10", "starting_structure": "a calculated one from the Alexandria database"}, "values": {"electron_mass_mₑ": 0.28, "electron_masses_by_direction_mₑ": {"at 6° from a": 0.24, "at 6° from the normal to the ab plane": 0.27, "along b": 0.36}, "electron_density_of_states_mass_mₑ": 0.28, "effective_density_of_conduction_states_at_300_K_per_cm3": 3.6e+18, "conduction_bottom_at": "Γ", "distance_to_the_next_conduction_band_eV": 0.18, "hole_mass_mₑ": 2.0, "hole_masses_by_direction_mₑ": {"at 2° from the normal to the bc plane": 1.3, "at 2° from c": 2.3, "along b": 3.5}, "hole_density_of_states_mass_mₑ": 3.1, "effective_density_of_valence_states_at_300_K_per_cm3": 1.4e+20, "valence_top_at": "Γ", "distance_to_the_next_valence_band_eV": 0.0}, "ground_state": {"method": "r²SCAN+rVV10", "program": "dft", "energy_above_hull_meV_per_atom": 109, "magnetic_order": "none"}, "run_times": {"this_property": ["r²SCAN+rVV10 single point with band energies, 6 runs (24 atoms, 16 k-points): from 20 s (bands at 34 k-points) to 72 s (bands at 203 k-points) on 16 vCPUs (AMD EPYC), summing to 5.1 min.", "BoltzTraP2, band interpolation and Boltzmann transport (24 atoms, 9 bands, 586 irreducible k-points): 17 s on 4 vCPUs (AMD EPYC).", "Together these used 83 vCPU-minutes."]}}